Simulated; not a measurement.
{"material": "amorphous Y₀.₇Ca₀.₃O₁.₃₅ on GaN", "family": "amorphous insulators on GaN and silicon carbide", "design": {"channel": "GaN", "host": "Y", "guest": "Ca", "share": 0.3, "nitrogen": 0}, "what": "band alignment of amorphous Y₀.₇Ca₀.₃O₁.₃₅ on GaN(0001)", "method": "The line-up is the mean of 10 stacks in r²SCAN, and the insulator's edges are the median of 6 vibrating cells in dielectric-dependent PBE0. All were quenched with the learned potential PET-MAD. The channel's edges are HSE06's, with spin–orbit coupling. The code is our DFT code, but for the channel's lattice and spin–orbit shift and the permittivity, which are VASP's. The interfaces are abrupt, with no interlayer. A stack has a gap if r²SCAN gives it over 0.3 eV at its one k-point. The others are averaged in, and the barriers are unsound if they are the majority. The optical permittivity is from r²SCAN in VASP.", "check_against_measurements": {"summary": "Barriers for holes were compared with 18 photoemission values from three groups, mostly of simple oxides on GaN. A change of insulator within one group's values was 0.63 eV off, against 1.03 eV for predicting no change, but among the metal oxides alone it was hardly better than predicting no change. Barriers for electrons failed the same check (1.6 eV off, no better than no change), and oxynitrides, the interface's own dipole and the other properties are unchecked.", "properties": {"barrier for holes": {"bar": "missed, with an error in a change of 0.63 eV, where 0.5 was allowed and predicting no change gives 1.03", "least_change_taken_as_resolved": "0.65 eV"}}, "failed": {"barrier for electrons": "an error in a change of 1.63 eV, against a bar of 0.50 and 1.60 for predicting no change"}}, "known_limit": "Against 12 measured cases on GaN and SiC, ten of this method's conduction edges were within about 0.8 eV, as often high as low. MgO's was about 3 eV too low, and that of an oxide of Al and Ti 1.5 eV too high. So a change in the barrier for electrons between insulators was no better than predicting none.", "caveats": ["By our own rule, a cell is partly crystallised if its cations' strongest Bragg peak is over half a perfect crystal's. Glassy ones have 0.15 to 0.4 of it, and some lie between.", "The hybrid's gaps of these glasses can miss those of real films by about 2 eV either way. Silica's is 9.9 eV against a measured 8.9 (Afanas'ev and Stesmans, 2000), and MgO's barriers on GaN are 2.3 eV for holes and 0.1 for electrons, against a measured 1.2 and 2.8 (Supardan and colleagues, 2019)."], "percent_of_stacks_with_a_gap": 100.0, "channel_gap_ev": 3.154, "values": {"electron_barrier_ev": 1.587, "hole_barrier_ev": 0.795, "insulator_gap_ev": 5.536, "density_g_cm3": 4.286, "optical_permittivity": 3.585}, "standard_errors_of_sampling": {"electron_barrier_ev": 0.134, "hole_barrier_ev": 0.121, "insulator_gap_ev": 0.067, "density_g_cm3": 0.045, "optical_permittivity": 0.025}, "partly_crystallised_but_counted_with_the_rest": {"stacks": "1 of 10", "cells_of_the_glass": "1 of 6"}, "definitions": "The barrier for holes is the channel's valence edge less the insulator's, and that for electrons is the insulator's conduction edge less the channel's. By our own rule, the glass's valence edge passes over one filled level for every 20 anions, which in oxides usually puts it 0.2 to 0.7 eV under the highest, and with nitrogen can put it further. Its conduction edge passes over up to as many empty levels that are spread over fewer than ten atoms.", "run_times": ["r²SCAN and HSE06 on the channel's crystal in our DFT code (4 atoms): 11 s on 16 vCPUs (Intel Xeon).", "melt, quench and vibrations of the glass with PET-MAD, 6 runs (101 atoms): 851 to 2,012 s each on 4 vCPUs (AMD EPYC, Intel Xeon).", "r²SCAN relaxation of the glass in our DFT code, 6 runs (101 atoms): 153 to 250 s each on 16 vCPUs (AMD EPYC, Intel Xeon).", "levels of the glass in our DFT code, once with HSE06 and twice with dielectric-dependent PBE0, 6 runs (101 atoms): 224 to 438 s each on 16 vCPUs (AMD EPYC, Intel Xeon).", "melt and quench of the insulator on the channel with PET-MAD, 10 runs (285 atoms): 1,092 to 7,835 s each on 16 vCPUs (AMD EPYC, Intel Xeon).", "r²SCAN relaxation of the stack in our DFT code, 10 runs (375 atoms): 367 to 908 s each on 16 vCPUs (AMD EPYC, Intel Xeon)."]}